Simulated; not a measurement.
{"formula": "CdSe", "space_group": "P6_3mc", "property": "an insulator's quasiparticle gap, as photoemission measures it", "method": {"name": "G₀W₀, starting from the crystal as relaxed in r²SCAN+rVV10", "program": "dft", "settings": {"start": "r²SCAN"}, "as_run": ["G₀W₀ from r²SCAN, by the DFT code, on the structure that r²SCAN+rVV10 relaxed in the DFT code, with the screening's full dependence on frequency and without spin–orbit coupling or phonons."], "by_quantity": ["band gap, least direct gap: G₀W₀ from r²SCAN"], "in_general": "One step of many-body perturbation theory corrects a starting functional's band edges for screened exchange and correlation. Excitons, phonons and spin–orbit coupling, which usually lower absorption edges, are left out. Started from r²SCAN it averaged 0.1 eV above 24 simple solids' measured gaps, and started from HSE06 0.3, scattering by 0.2. From r²SCAN, shallow filled d levels left gaps too narrow, by 1.4 eV in CuCl and 0.5 in ZnO, probably partly because our basis is incomplete. The DFT code calculates the quasiparticle levels. Our own scripts extrapolate them in plane waves and k-points, interpolate the corrections onto the crystal's denser bands, and for heavy atoms may estimate spin–orbit coupling from its effect in r²SCAN."}, "notes": ["G₀W₀ from r²SCAN, by the DFT code, on the structure that r²SCAN+rVV10 relaxed in the DFT code, with the screening's full dependence on frequency and without spin–orbit coupling or phonons."], "structure": {"cell": {"a": 4.317, "c": 7.041}, "sites": [["Cd", "2b", "1/3", "2/3", 0], ["Se", "2b", "1/3", "2/3", 0.3759]], "relaxed_in": "r²SCAN+rVV10", "starting_structure": "a measured one from the Crystallography Open Database"}, "values": {"band_gap_by_G₀W₀_from_r²SCAN_in_eV": 1.82, "least_direct_gap_by_G₀W₀_from_r²SCAN_in_eV": 1.82, "excess_of_the_least_direct_gap_over_the_band_gap_by_G₀W₀_from_r²SCAN_in_eV": 0}, "notes_on_the_results": {"notes": ["Band gap by G₀W₀: 1.82 eV, direct, at Γ.", "In r²SCAN without rVV10, G₀W₀'s two edge states lie 1.14 eV apart. With bare exact exchange in place of r²SCAN's exchange and correlation they would lie 6.8 eV apart, so screening takes back 5.0 eV. The quasiparticles' weights Z are 0.77 at the top and 0.80 at the bottom.", "Convergence: 144 k-points, with the screening and the empty bands cut off at 100 eV, give an unconverged 1.64 eV. Extrapolating the mesh, from 100 and 144 points, changes that by +0.04 eV. Extrapolating the basis, by runs with harder PAW files and cutoffs of up to 400 eV on a coarser mesh, and by a remainder that is fitted to higher cutoffs in small cells, changes it by +0.13 eV. The numerical error is about ±0.06 eV, mostly from the basis.", "Spin–orbit coupling narrows r²SCAN's gap by 0.11 eV, and with its effect on each edge G₀W₀ would give about 1.70 eV."], "on_the_method": {"caveats": ["The numerical error is about ±0.06 eV, mostly from the basis."], "uncertainty_of_the_calculation": {"band gap": "0.06 eV"}}}, "run_times": {"this_calculation": ["G₀W₀@r²SCAN quasiparticle energies with their ground state, 4 runs (4 atoms): from 8 s (2×2×2 k-mesh, 294 bands, 100 eV screening cutoff) to 3.2 min (100 k-points, 294 bands, 100 eV screening cutoff) on 4 vCPUs (Intel Xeon), summing to 7.0 min.", "G₀W₀@r²SCAN quasiparticle energies with their ground state, 2 runs (4 atoms): 2.6 min (144 k-points, 294 bands, 100 eV screening cutoff) and 8.2 min (2×2×2 k-mesh, 2,101 bands, 400 eV screening cutoff) on 16 vCPUs (Intel Xeon).", "r²SCAN+rVV10 single point with band energies (4 atoms, 108 k-points, bands at 21 k-points): 8 s on 4 vCPUs (Intel Xeon).", "r²SCAN single point, 2 runs (4 atoms): 3 s (108 k-points) and 7 s (486 k-points) on 4 vCPUs (Intel Xeon).", "r²SCAN single point with band energies, 2 runs (4 atoms, 108 k-points): 3 s (bands at 3 k-points) and 8 s (bands at 64 k-points) on 4 vCPUs (Intel Xeon).", "r²SCAN+SOC single point with band energies (4 atoms, 108 k-points, with a search for the band edges over many further k-points): 31 s on 16 vCPUs (Intel Xeon).", "Together these used 3.5 vCPU-hours."]}}